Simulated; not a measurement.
{"formula": "C8H14ClN3O4", "space_group": "P-1", "property": "relaxed structure and formation energy", "method": {"name": "r²SCAN+rVV10", "program": "dft", "known_error": "On molecular and organic crystals with hydrogen in our tests, none with a Hubbard U, it put 14 formation energies 0.1 eV per atom below their measured enthalpies, and made volumes 5% too small, on average. Its competing phases and elements may have used any of our builds. Put on one zero, their energies agreed within 0.13 meV per atom in nine of ten, but about one magnetic run in fifty ended in another state."}, "notes": ["The hull is built from a list of measured and predicted phases of these elements, in the same method. Most of those were relaxed by a learned potential and then loosely by DFT, which in a few left the potential's cell as it was.", "The formation energy leaves out zero-point energy, which matters with so much hydrogen, and in our tests those of compounds rich in N–H bonds lay 0.06 to 0.19 eV per atom below their measured enthalpies.", "The cohesive energy is relative to free atoms, and not to free molecules.", "An organic compound can lie far above the hull and still keep, since its bonds change only over high barriers.", "The groups are judged by their atoms' distances, and leave out bonds to metals.", "A label such as C1 counts that element's sites, in the structure's order.", "The formation energy is relative to graphite, H₂ molecules, O₂ molecules, N₂ molecules and Cl₂ molecules.", "Our list of phases has no other structure of this formula, so none was compared.", "In a crystal of molecules, the gap in r²SCAN+rVV10 was typically 35 to 45% narrower than by G₀W₀ in our tests."], "values": {"formation_energy_eV_per_atom": -0.391, "energy_above_hull_meV_per_atom": 235, "cohesive_energy_eV_per_atom": 4.44, "band_gap_eV": 3.75, "gap_is_direct": true, "least_direct_gap_eV": 3.75, "density_g_per_cm3": 1.54, "volume_Å3_per_atom": 9.06, "magnetic_order": "none", "covalent_groups_of_non_metals_per_formula_unit": {"C8H14N3O4": 1}, "dimensions_of_bonding": 0, "is_polar": false, "nearest_neighbours_Å": {"H–O": 1.01, "H–N": 1.04, "C–H": 1.08, "C–O": 1.21, "C–N": 1.35, "H–Cl": 1.95}, "neighbours": {"C1": "2 H at 1.09 Å (108° apart) and 2 C at 1.52 and 1.55 Å (C–C–C 116°)", "C2": "3 H at 1.09 Å and 1 C at 1.52 Å", "C3": "1 N at 1.48 Å and 3 C (1 at 1.51, 1 at 1.52 and 1 at 1.55 Å)", "C4 and C5": "1 O at 1.21 to 1.22 Å, 1 N at 1.35 to 1.37 Å and 1 C at 1.51 to 1.52 Å", "C6 and C7": "3 H at 1.08 to 1.09 Å and 1 N at 1.46 to 1.47 Å", "C8": "1 O at 1.21 Å and 2 N at 1.39 and 1.40 Å", "H1, H3, H5, H6, H7, H8, H10, H11, H12, H13 and H14": "1 C at 1.08 to 1.09 Å", "H2": "1 N at 1.04 Å, facing 1 O at 1.80 Å (N–H···O 162°)", "H4": "1 N at 1.06 Å, facing 1 Cl at 2.09 Å (N–H···Cl 162°)", "H9": "1 O at 1.01 Å, facing 1 Cl at 1.95 Å (O–H···Cl 166°)", "O1, O3 and O4": "1 C at 1.21 to 1.22 Å", "O2": "1 H at 1.01 Å and 1 N at 1.40 Å", "N1": "2 H at 1.04 and 1.06 Å (108° apart), 1 O at 1.40 Å and 1 C at 1.48 Å (O–N–C 109°)", "N2 and N3": "3 C at 1.35 to 1.47 Å", "Cl": "1 H at 1.95 Å"}, "lowest_mixture_of_other_formulas": [{"formula": "(NH4)2CO3·H2O", "space_group": "Pnma", "share_of_atoms": 0.567, "formation_energy_eV_per_atom": -0.855, "structure_is_from": "OQMD"}, {"formula": "C", "share_of_atoms": 0.233}, {"formula": "NH4Cl", "space_group": "P-43m", "share_of_atoms": 0.2, "formation_energy_eV_per_atom": -0.706, "structure_is_from": "the Materials Project"}], "energy_above_that_mixture_meV_per_atom": 235}, "structure": {"cell": {"a": 7.417, "b": 7.646, "c": 11.459, "alpha": 82.11, "beta": 78.52, "gamma": 58.69}, "sites": [["C", "2i", 0.0069, 0.0161, 0.2502], ["C", "2i", 0.0115, 0.1149, 0.6412], ["C", "2i", 0.2042, 0.8328, 0.7994], ["C", "2i", 0.2735, 0.9489, 0.8583], ["C", "2i", 0.3701, 0.6959, 0.7015], ["C", "2i", 0.3309, 0.3592, 0.4561], ["C", "2i", 0.4544, 0.1404, 0.8374], ["C", "2i", 0.4664, 0.092, 0.3177], ["H", "2i", 0.0669, 0.1098, 0.2717], ["H", "2i", 0.0434, 0.7972, 0.9605], ["H", "2i", 0.0551, 0.2219, 0.6621], ["H", "2i", 0.0875, 0.6313, 0.8599], ["H", "2i", 0.1186, 0.9188, 0.1772], ["H", "2i", 0.1452, 0.7947, 0.3874], ["H", "2i", 0.124, 0.0244, 0.5663], ["H", "2i", 0.1713, 0.4252, 0.4339], ["H", "2i", 0.2897, 0.5115, 0.0172], ["H", "2i", 0.3069, 0.2509, 0.8888], ["H", "2i", 0.3601, 0.4774, 0.4732], ["H", "2i", 0.3514, 0.2559, 0.534], ["H", "2i", 0.4233, 0.9457, 0.1052], ["H", "2i", 0.5056, 0.2177, 0.7638], ["O", "2i", 0.1982, 0.0032, 0.9607], ["O", "2i", 0.3437, 0.5573, 0.9379], ["O", "2i", 0.3629, 0.5534, 0.6721], ["O", "2i", 0.3438, 0.0421, 0.3759], ["N", "2i", 0.1552, 0.7034, 0.8929], ["N", "2i", 0.4108, 0.0007, 0.789], ["N", "2i", 0.5135, 0.7537, 0.6456], ["Cl", "2i", 0.1198, 0.4674, 0.1589]], "relaxed_in": "r²SCAN+rVV10", "before_relaxation": {"source": "a measured one from the Crystallography Open Database", "space_group": "P-1", "cell": {"a": 7.576, "b": 7.639, "c": 11.139, "alpha": 81.91, "beta": 81.29, "gamma": 63.61}, "sites": [["C", "2i", 0.0001, 0.0179, 0.2611], ["C", "2i", 0.0247, 0.1201, 0.6319], ["C", "2i", 0.1928, 0.846, 0.7975], ["C", "2i", 0.2641, 0.9658, 0.8576], ["C", "2i", 0.3441, 0.7154, 0.7038], ["C", "2i", 0.3637, 0.3487, 0.4423], ["C", "2i", 0.4532, 0.1574, 0.8364], ["C", "2i", 0.4793, 0.0797, 0.312], ["H", "2i", 0.0538, 0.1001, 0.2894], ["H", "2i", 0.06, 0.794, 0.9557], ["H", "2i", 0.0621, 0.2132, 0.6607], ["H", "2i", 0.083, 0.647, 0.8655], ["H", "2i", 0.0988, 0.9386, 0.1979], ["H", "2i", 0.1005, 0.8079, 0.4049], ["H", "2i", 0.1284, 0.0439, 0.5709], ["H", "2i", 0.2296, 0.3751, 0.4271], ["H", "2i", 0.276, 0.545, 0.016], ["H", "2i", 0.3391, 0.2428, 0.8882], ["H", "2i", 0.3721, 0.4731, 0.4421], ["H", "2i", 0.3935, 0.2744, 0.5217], ["H", "2i", 0.4322, 0.9102, 0.1164], ["H", "2i", 0.4841, 0.2365, 0.7668], ["O", "2i", 0.1866, 0.0269, 0.9568], ["O", "2i", 0.3202, 0.586, 0.9464], ["O", "2i", 0.3235, 0.5804, 0.6728], ["O", "2i", 0.3601, 0.0281, 0.3688], ["N", "2i", 0.1432, 0.7176, 0.8956], ["N", "2i", 0.4062, 0.0114, 0.792], ["N", "2i", 0.4925, 0.7663, 0.654], ["Cl", "2i", 0.1189, 0.4651, 0.1643]]}}, "measured": ["Measured at 110 K: a = 7.576 Å, b = 7.639 Å, c = 11.139 Å, α = 81.91°, β = 81.29° and γ = 63.61° (Journal of the American Chemical Society, 2012; COD 4117384). The relaxed volume is 4.4% smaller. In the measured cell, the relaxed fractional coordinates put every atom but H within 0.28 Å of its measured place, and every H within 0.45 Å. A measured place of H is often rough, above all where it was found with X-rays, which hardly see H and put it too near the atom that it is bonded to."], "notes_on_the_results": {"notes": ["DFT reaches this structure both by itself and after a learned potential has taken the relaxation's first steps. No distortion of lower symmetry was looked for, except any that an order of spins or orbitals brings, so the crystal may be unstable against one.", "The strongest bonds, judged by their lengths, form separate C₈H₁₄O₄N₃ groups and single Cl atoms, and the shortest contact between those is H–O at 1.80 Å. That joins two of one kind of part, and not parts of different kinds. Between atoms other than H it is O–O at 2.65 Å.", "No moments survive from a start with parallel spins.", "The band gap is direct, at the zone-boundary point k = (0.5, 0, 0). Here k is in the reciprocal axes of the conventional cell."]}, "run_times": {"relaxation_and_ground_state": ["The learned potential PET-MAD, first guess at the structure, which DFT may not use (60 atoms): 27 s on 4 vCPUs (Intel Xeon).", "r²SCAN+rVV10 single point, 2 runs (60 atoms, 18 k-points, spin-polarised): 13 to 14 s each on 16 vCPUs (AMD EPYC).", "r²SCAN+rVV10 relaxation, 5 runs (60 atoms): from 8 s (18 k-points, 2 steps) to 34 s (12 k-points, 16 steps) on 16 vCPUs (AMD EPYC), summing to 98 s.", "r²SCAN+rVV10 single point with band energies, 2 runs (60 atoms, 18 k-points): 22 s (bands at 45 k-points) and 25 s (bands at 88 k-points) on 16 vCPUs (AMD EPYC).", "Together these used 48 vCPU-minutes."]}}